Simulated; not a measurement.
{"formula": "LiAl3", "space_group": "Pm-3m", "property": "relaxed structure and ground state", "method": {"name": "vdW-DF-cx", "program": "VASP 6.6.1", "in_general": "The crystal is relaxed with density functional theory in VASP, a plane-wave PAW code, using vdW-DF-cx, a nonlocal van der Waals functional, with spin. DFT starts from a learned potential's guess (PET-MAD or PET-OMat) where that lies near the starting structure, and from the starting structure too where the guess goes far. A few collinear magnetic orders are tried wherever a moment survives, and the relaxation keeps the starting symmetry unless such an order lowers it. All this is at 0 K, for perfectly ordered crystals, without zero-point energy, spin–orbit coupling or a Hubbard U. VASP gives the energies, forces and stresses, and our own optimiser moves the atoms and the cell, with the stress corrected for the finite cutoff."}, "values": {"volume_Å3_per_atom": 16.25, "density_g_per_cm3": 2.24, "formation_energy_eV_per_atom": -0.095, "band_gap_eV": 0.0, "magnetic_order": "none"}, "structure": {"cell": {"a": 4.021}, "sites": [["Li", "1a", 0, 0, 0], ["Al", "3c", 0, 0.5, 0.5]], "relaxed_in": "vdW-DF-cx", "starting_structure": "a calculated one from the Materials Project", "before_relaxation": {"space_group": "Pm-3m", "cell": {"a": 3.996}, "sites": [["Li", "1a", 0, 0, 0], ["Al", "3c", 0, 0.5, 0.5]]}}, "notes_on_the_results": {"notes": ["Relaxed LiAl₃: space group Pm-3m, 4 atoms in the primitive cell, 16.25 Å³ per atom, 2.24 g/cm³", "Neighbours: Li has 12 Al at 2.84 Å [cuboctahedron]. Al has 4 Li at 2.84 Å and 8 Al at 2.84 Å [cuboctahedron].", "Formation energy: −0.095 eV per atom, from bcc Li (space group Im-3m) and fcc Al (space group Fm-3m).", "Magnetism: no moments survive from a start with parallel spins.", "Band gap (vdW-DF-cx): none, so it is a metal. The density of states at the Fermi level, averaged over about 0.1 eV, is 0.33 per eV per atom."]}, "run_times": {"this_calculation": ["VASP, vdW-DF-cx single point (4 atoms, 5×5×5 k-mesh, spin-polarised, light settings): 10 s on 16 vCPUs (AMD EPYC).", "The learned potential PET-OMat, finite-difference Hessian to precondition DFT's relaxation, 2 runs (4 atoms): 9 to 14 s each on 4 vCPUs (AMD EPYC).", "VASP, vdW-DF-cx relaxation, 2 runs (4 atoms, 3 steps): 21 s (500 k-points) and 35 s (13×13×13 k-mesh) on 16 vCPUs (AMD EPYC).", "VASP, vdW-DF-cx single point with band energies (4 atoms, 686 k-points, bands at 100 k-points): 18 s on 16 vCPUs (AMD EPYC).", "Together these used 24 vCPU-minutes."]}}